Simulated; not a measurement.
{"formula": "Cd2TeSe", "space_group": "P-4m2", "property": "point defect", "of": {"defect": "interstitial H"}, "method": {"name": "HSE06 supercell at one k-point, with the atoms held where r²SCAN+rVV10 left them after a search in PBEsol, and corrected for its size", "program": "VASP 6.6.1, with our DFT code for the band gap and the permittivities, and pydefect 0.10.1 for the correction", "known_error": "Hydrogen's levels were 0.09 eV from measured ones on average in eight semiconductors."}, "notes": ["Charges from +1 to −1 were calculated, in a supercell of 48 atoms whose images lie 11.8 Å apart. There, at one mean-value k-point, away from Γ, VASP relaxed eleven defect structures with PBEsol, and then, with r²SCAN+rVV10, the best at each charge that the defect held. A relaxation stops, often at its first step in the second functional, once it is predicted to gain under 4 meV more in the first or 8 meV in the second, and that gain is counted. One that runs out of steps may have up to 50 meV left. The size correction (after Kumagai and Oba) uses a static permittivity of 10.3 to 10.4 by axis.", "Only its likeliest places were calculated, so a lower one may have been missed. Only the nearest neighbours are listed, so longer bonds may be left out.", "A shallow level's depth isn't the hybrid's own, since the model takes its mass and permittivity from the study in r²SCAN.", "The remaining notes are on the crystal's structure and ground state.", "Without spin–orbit coupling, a narrow gap in r²SCAN+rVV10 of a compound of Sb, Te, Hg or Tl can be too wide as well as too narrow.", "With spin–orbit coupling a gap in r²SCAN+rVV10 is usually too narrow, so it needn't be nearer the real one than the gap without."], "values": {"host_band_gap_eV": 1.35, "stable_charges": [1, 0], "transition_levels": [{"charges": "+1/0", "above_valence_band_eV": 1.34, "below_conduction_band_eV": 0.01, "kind": "shallow donor"}]}, "structure": {"cell": {"a": 4.47, "c": 6.284}, "sites": [["Cd", "2g", 0, 0.5, 0.2679], ["Te", "1a", 0, 0, 0], ["Se", "1c", 0.5, 0.5, 0.5]], "relaxed_in": "r²SCAN+rVV10", "starting_structure": "a calculated one from the Materials Project"}, "ground_state": {"method": "r²SCAN+rVV10", "program": "our DFT code", "energy_above_hull_meV_per_atom": 15, "magnetic_order": "none"}, "notes_on_the_results": {"notes": ["VASP then ran HSE06 on three of the defect's structures and on the perfect cell, with the atoms held. Those are the states that were stable in r²SCAN or might become so, and the hybrid hasn't tested any other charge. The valence-band top is the perfect cell's highest level, moved by r²SCAN's step from its k-point to the true top, and the gap of 1.4 eV is HSE06's by our DFT code. These values leave out spin–orbit coupling, which narrows the ground state's gap by 0.22 eV.", "As the Fermi level rises through the gap, the defect's charge goes from +1 to 0. (+1/0) is shallow: no deeper state of its electron was found, and a hydrogen-like model with a calculated band mass of 0.11 free-electron masses binds it by roughly 0.014 eV. No negative state was found to be stable in the gap (though the crossing (+1/−1) lies only 0.06 eV inside the conduction band).", "Counting from the valence-band top, the study from r²SCAN+rVV10's energies, in the same gap, has (+1/−1) at 1.21 eV.", "At a charge of +1, it has 1 Se at 1.49 Å, and one Cd atom has moved 0.9 Å away from it."]}, "run_times": {"this_property": ["Our DFT code, r²SCAN single point, 2 runs (4 atoms): 7 s (72 k-points) and 9 s (294 k-points) on 4 vCPUs (AMD EPYC).", "Our DFT code, r²SCAN single point with band energies, 3 runs (4 atoms, 245 k-points): from 7 s (bands at 3 k-points) to 16 s (bands at 100 k-points) on 4 vCPUs (AMD EPYC), summing to 33 s.", "Our DFT code, HSE06 single point (4 atoms, 108 k-points): 19 s on 16 vCPUs (AMD EPYC).", "Our DFT code, r²SCAN DFPT Γ-point phonons, permittivity and Born charges with their ground state (4 atoms, 245 k-points, 1,296-point k-mesh for the density and further k-points of its own for the field's response): 25 s on 16 vCPUs (AMD EPYC).", "pydefect, finite-size charge corrections, 16 runs: 2 to 3 s each on 4 vCPUs (AMD EPYC), summing to 33 s.", "Its runs, timed or not, include those on the perfect crystal, and the semilocal search for the defect's structures."]}}